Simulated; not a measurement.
{"subject": "a clean grain boundary", "material": "W (bcc)", "boundary": "Σ43 (335)[1-10] symmetric tilt boundary", "method": "Plane-wave PAW DFT in our DFT code, at 0 K, without vibrations or spin–orbit coupling. The cell is a periodic bicrystal of 106 atoms, with two equivalent boundaries about 13 Å apart. r²SCAN relaxed its atoms (to 0.01 eV/Å, from a shaken start in place of the program's test for saddles) and its third vector, with the other two held at r²SCAN's bulk lattice. The boundary's energy is the bicrystal's excess over the perfect crystal, on the same k-points in the plane. The work of separation is the energy to part one boundary into two faces in the same repeat, so it has no plastic work and no larger reconstruction. The faces are as the cut leaves them, and may keep part of the boundary. r²SCAN relaxed the faces on a coarser mesh, and their energy is on the bicrystal's. The values in PBEsol and RPBE are single points on r²SCAN's structures, scaled evenly to each method's own bulk volume. The bicrystal's mesh has 56 k-points, a Gaussian smearing of 0.15 eV is extrapolated to none, and the smooth cutoff's middle is 450 eV in r²SCAN, 450 eV in PBEsol and 450 eV in RPBE. The search for lower electronic states was on for these energies.", "search": "Potentials only proposed the structures. 5,055 trials, many with annealing, varied the grains' slide and the boundary's number of atoms, in repeats of up to 2 coincidence cells. Most ran on the learned potential NEP89, and the learned potential PET-MAD ranked the best. The first two searches, which were independent, ended on the same energy. r²SCAN relaxed 5 candidates, and this is the lowest that ended soundly, or the simplest within 0.003 J/m² plus 0.7% of it. The cut is the weakest that the potential found among 100 flat and wavy ones, with the two weakest compared in r²SCAN.", "lab_check": "This sort missed its lab check, of clean boundaries in metals. The median of three of our higher-energy boundaries stood for a polycrystal. The energies were measured hot, and ours are at 0 K. Works of separation are unchecked.", "our_tests": "These are of samples from all our crystals. Of 62 boundaries searched again, about three times as long and from other seeds, 4 fell by 3 to 5% in energy and no other by over 1%. In 30, grains 1.7 times as thick changed the energy by 1.3% on average (at most 6.5%), and the excess volume by 0.03 Å (10% of its mean). Relaxing 13 again, with no symmetry and the program's own tolerances and test for saddles, left 12 within 0.5%, while one grain of the other transformed. On six, VASP's r²SCAN was within 3% of our DFT code's in the work of separation, and in the energy within 4%, or 0.003 J/m² for a twin of 0.02.", "geometry": {"relation": "The upper grain is the lower one turned by 180° about the boundary's normal.", "disorientation_deg": 60.8, "lower_grain's_directions": {"x": "[1-10]", "y": "[55-6]"}, "r²SCAN_lattice_constants_A": [3.169, 3.169, 3.169], "in_series": ["symmetric tilt about [1-10], at 80.6° (the tilt angle, which is 0° on (001))"]}, "boundary_energy_J_m2": {"r²SCAN": 2.137, "PBEsol": 2.031, "RPBE": 1.897}, "work_of_separation_J_m2": {"r²SCAN": 5.56, "PBEsol": 5.77, "RPBE": 4.85}, "agreement": "The methods agree on the sign of the boundary's energy, and span 11% of r²SCAN's value. The methods agree on the sign of the work of separation, and span 17% of r²SCAN's value.", "r²SCAN_plain_faces": {"about": "r²SCAN relaxed the perfect crystal's slab, 14 Å thick or more and in its smallest repeat, at the flat cut on this plane that the potential found weakest. Where the grains' planes differ, it's the mean of their two slabs. The work to those faces is the work of that cleaving less the boundary's energy.", "work_of_cleaving_the_perfect_crystal_J_m2": 7.71, "work_of_separation_to_those_faces_J_m2": 5.57}, "r²SCAN_form": {"about": "A bond joins atoms within 3.83 Å. An atom is disturbed if its nearest shells, of twelve or more atoms, lie, as a root mean square, over a tenth of the shortest bond from their places in either grain. A hole's radius is the distance from its middle to the nearest nucleus. Counts are for one boundary.", "excess_volume_A3_per_A2": 0.19, "repeat_in_coincidence_cells": 1, "repeat's_area_A2": 65.9, "the_boundary's_plane_is": "no mirror or glide plane", "disturbed_atoms_per_nm2": 25.8, "net_bonds_missing_per_nm2": 7.6, "bonds_cut_in_separation_per_nm2": 59.2, "shortest_distances_A": {"bicrystal": {"W–W": 2.48}, "bulk": {"W–W": 2.74}}, "roomiest_hole's_radius_A": {"bicrystal": 2.13, "bulk": 1.77}}, "r²SCAN_sites": {"about": "The 12 most disturbed of the boundary's unlike sites, and then the bulk's.", "columns": ["element", "height_over_the_boundary_A", "in_each_repeat", "bonds", "shortest_bond_A", "mean_bond_A", "voronoi_volume_A3", "bader_charge_e"], "rows": [["W", -0.36, 1, 11, 2.48, 2.8, 15.6, -0.23], ["W", -1.1, 1, 13, 2.66, 3.0, 17.9, -0.01], ["W", -0.56, 1, 14, 2.73, 3.03, 18.0, 0.01], ["W", 1.99, 1, 12, 2.48, 2.82, 15.2, -0.16], ["W", -0.51, 1, 14, 2.72, 2.97, 16.7, 0.03], ["W", -0.49, 1, 14, 2.66, 2.94, 16.2, 0.02], ["W", 1.07, 1, 14, 2.6, 3.08, 18.9, 0.1], ["W", -0.48, 1, 14, 2.66, 2.9, 15.6, 0.05], ["W", 0.78, 1, 14, 2.59, 2.95, 16.0, 0.02], ["W", 2.85, 1, 13, 2.68, 2.96, 17.5, 0.04], ["W", -1.79, 1, 13, 2.59, 2.85, 15.3, -0.04], ["W", -1.86, 1, 14, 2.66, 2.93, 15.9, 0.0], ["W", "bulk", null, 14, 2.74, 2.93, 15.9, 0.0]]}, "r²SCAN_other_forms": [{"repeat_in_coincidence_cells": 1, "boundary_energy_J_m2": 2.181, "excess_volume_A3_per_A2": 0.18}, {"repeat_in_coincidence_cells": 2, "boundary_energy_J_m2": 2.203, "excess_volume_A3_per_A2": 0.19}], "r²SCAN_structure": {"about": "The relaxed bicrystal, in Cartesian Å. One boundary lies at z = 13.00, and the other at about 0.", "cell": [[4.482, 0.0, 0.0], [2.241, 14.694, 0.0], [0.0, 0.0, 25.997]], "atoms": ["W 3.36 3.37 0.78", "W 3.36 6.08 0.83", "W 3.36 8.80 0.85", "W 3.36 11.50 0.88", "W 3.36 14.15 1.07", "W 1.12 2.43 1.99", "W 1.12 5.12 2.07", "W 5.60 7.83 2.12", "W 5.60 10.55 2.18", "W 5.60 13.27 2.35", "W 3.36 1.24 2.85", "W 3.36 4.08 3.30", "W 3.36 6.82 3.39", "W 3.36 9.55 3.47", "W 3.36 12.27 3.64", "W 1.12 0.26 3.99", "W 1.12 3.04 4.47", "W 1.12 5.80 4.65", "W 5.60 8.54 4.73", "W 5.60 11.28 4.86", "W 5.60 13.98 5.18", "W 3.36 1.99 5.59", "W 3.36 4.75 5.88", "W 3.36 7.50 5.99", "W 3.36 10.25 6.10", "W 3.36 12.99 6.37", "W 1.12 1.00 6.76", "W 1.12 3.72 7.10", "W 1.12 6.46 7.25", "W 5.60 9.22 7.33", "W 5.60 11.97 7.54", "W 3.36 0.02 7.95", "W 3.36 2.70 8.31", "W 3.36 5.43 8.51", "W 3.36 8.18 8.58", "W 3.36 10.93 8.70", "W 3.36 13.72 9.10", "W 1.12 1.69 9.55", "W 1.12 4.39 9.77", "W 1.12 7.14 9.84", "W 5.60 9.87 9.91", "W 5.60 12.63 10.14", "W 3.36 0.73 10.78", "W 3.36 3.43 11.03", "W 3.36 6.18 11.10", "W 3.36 8.91 11.14", "W 3.36 11.61 11.21", "W 3.36 14.30 11.90", "W 1.12 2.30 12.43", "W 1.12 5.03 12.49", "W 5.60 7.74 12.50", "W 5.60 10.40 12.52", "W 5.60 13.07 12.64", "W 3.36 11.32 13.78", "W 3.36 8.61 13.83", "W 3.36 5.90 13.85", "W 3.36 3.19 13.88", "W 3.36 0.55 14.07", "W 5.60 12.27 14.99", "W 5.60 9.57 15.07", "W 1.12 6.87 15.12", "W 1.12 4.14 15.18", "W 1.12 1.42 15.35", "W 3.36 13.45 15.85", "W 3.36 10.61 16.30", "W 3.36 7.87 16.39", "W 3.36 5.14 16.47", "W 3.36 2.42 16.64", "W 5.60 14.43 16.99", "W 5.60 11.66 17.47", "W 5.60 8.90 17.65", "W 1.12 6.15 17.73", "W 1.12 3.41 17.86", "W 1.12 0.71 18.18", "W 3.36 12.70 18.59", "W 3.36 9.94 18.87", "W 3.36 7.19 18.99", "W 3.36 4.44 19.10", "W 3.36 1.71 19.36", "W 5.60 13.70 19.76", "W 5.60 10.98 20.10", "W 5.60 8.23 20.25", "W 1.12 5.48 20.33", "W 1.12 2.72 20.54", "W 3.36 14.68 20.95", "W 3.36 11.99 21.31", "W 3.36 9.26 21.50", "W 3.36 6.52 21.58", "W 3.36 3.76 21.70", "W 3.36 0.98 22.10", "W 5.60 13.00 22.55", "W 5.60 10.30 22.77", "W 5.60 7.55 22.84", "W 1.12 4.82 22.91", "W 1.12 2.07 23.14", "W 3.36 13.96 23.78", "W 3.36 11.26 24.03", "W 3.36 8.52 24.10", "W 3.36 5.79 24.14", "W 3.36 3.08 24.21", "W 3.36 0.39 24.90", "W 5.60 12.39 25.43", "W 5.60 9.67 25.49", "W 1.12 6.95 25.50", "W 1.12 4.29 25.52", "W 1.12 1.62 25.64"]}, "notes_on_the_results": {"doubts": ["In r²SCAN the cleaved cell is spin-polarised."]}, "run_times": ["search for the boundary's low forms, on the learned potential NEP89 (in LAMMPS) and the learned potential PET-MAD, 2 runs: 1,117 to 1,163 s each on 16 vCPUs (AMD EPYC).", "r²SCAN relaxation of the bulk, in our DFT code (1 atoms): 18 s on 16 vCPUs (AMD EPYC).", "r²SCAN relaxation of one form of the boundary, with single points of it and of the perfect crystal, in our DFT code, 4 runs (100 to 106 atoms): 416 to 1,355 s each on 16 vCPUs (AMD EPYC, Intel Xeon).", "r²SCAN relaxation of one form of the boundary, with single points of it and of the perfect crystal, in our DFT code (214 atoms): 932 s on 32 vCPUs (AMD EPYC).", "r²SCAN single points of the bicrystal and the perfect crystal, in our DFT code (106 atoms): 2,153 s on 32 vCPUs (Intel Xeon).", "search for the weakest cut, on the learned potential PET-MAD (106 atoms): 91 s on 16 vCPUs (AMD EPYC).", "r²SCAN relaxation and single point of the cleaved cell, in our DFT code, 2 runs (106 atoms): 5,777 to 6,137 s each on 32 vCPUs (Intel Xeon).", "PBEsol relaxation of the bulk, in our DFT code (1 atoms): 13 s on 16 vCPUs (AMD EPYC).", "PBEsol single points of the bicrystal and the perfect crystal, in our DFT code (106 atoms): 1,232 s on 16 vCPUs (AMD EPYC).", "PBEsol single point of the cleaved cell, in our DFT code (106 atoms): 41 s on one H100.", "RPBE relaxation of the bulk, in our DFT code (1 atoms): 14 s on 16 vCPUs (AMD EPYC).", "RPBE single points of the bicrystal and the perfect crystal, in our DFT code (106 atoms): 1,125 s on 16 vCPUs (Intel Xeon).", "RPBE single point of the cleaved cell, in our DFT code (106 atoms): 35 s on one H100.", "r²SCAN single points of the bicrystal and the perfect crystal, in our DFT code, 2 runs (100 to 214 atoms): 79 to 123 s each on one H100.", "search for the perfect crystal's weakest flat cut, on the learned potential PET-MAD (58 atoms): 47 s on 8 vCPUs (AMD EPYC).", "r²SCAN relaxation and single point of the cleaved cell, in our DFT code (58 atoms): 2,186 s on 16 vCPUs (AMD EPYC 9755)."]}